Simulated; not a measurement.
{"formula": "Rb3BaPu2O9", "space_group": "Cm", "property": "magnetic ground state among collinear orders", "method": {"name": "r²SCAN", "program": "dft", "known_error": "On compounds of Ce, Yb and the actinides in our tests, it told rightly whether a magnet has a net moment or is an antiferromagnet in 29 of 41, and gave moments to 30 of 43 that have no magnetic order."}, "notes": ["The moments are spins alone, and a site's is that within a sphere whose radius is about 0.4 of its atom's shortest bond.", "A label such as Pu2 counts that element's sites, in the structure's order.", "The values with spin–orbit coupling rest on a further run, with no atom moved and the spins started along c. All the others leave it out. A small change in an actinide's spin doesn't show that the coupling matters little.", "A partly filled 5f shell has several states in r²SCAN, and a calculation can end in one that is up to 0.1 eV per atom above the lowest, with another gap and another ranking of the magnetic orders. An order of the 5f electrons can distort a crystal far more here than it really does: in our tests it strained a cubic one by 3.5%.", "The moments on plutonium are the spins alone, without the orbital moment, which opposes the spin and is usually as large or larger. The real moments on plutonium, and their order, may be quite different, or they may vanish.", "The fillings of the 5f orbitals in these states weren't compared, so some of the difference between them may not be a coupling of the spins.", "r²SCAN puts the filled 5f levels of plutonium too high and the empty ones too low, so the real gap may be much wider than r²SCAN's, as it was by 1.5 to 2 eV in our tests of three dioxides.", "With spin–orbit coupling a gap in r²SCAN is usually too narrow, so it needn't be nearer the real one than the gap without."], "caution": "Some of these results are doubtful; see the notes after them.", "values": {"magnetic_order": "antiferromagnetic", "kind_of_order_is_decided_in_this_method": true, "net_moment_μB_per_formula_unit": 0.0, "site_moments_μB": {"Pu2": [1.17, -1.17], "Pu1": [1.98, -1.98], "O2": [0.06, -0.06], "O4": [0.09, -0.09], "O6": [0.12, -0.12], "O3": [0.06, -0.06], "O1": [0.03, -0.03]}, "with_spin_orbit": {"sizes_of_spin_moments_μB": {"Pu": {"from": 1.08, "to": 1.78}}}, "without_it_on_the_same_k_points": {"sizes_of_spin_moments_μB": {"Pu": {"from": 1.17, "to": 1.98}}}, "list_of_orders_from_another_structure_or_filling": [{"order": "spins opposed in all of the Pu1–Pu2 pairs at 4.30 Å, all at 4.36 Å, all at 6.54 Å and all at 6.58 Å", "energy_meV_per_magnetic_atom": -20}, {"order": "the ground state's order (spins opposed in all of the Pu1–Pu2 pairs at 4.30 Å, none at 4.36 Å, none at 6.54 Å and all at 6.58 Å)", "energy_meV_per_magnetic_atom": -18.4}, {"order": "spins opposed in none of the Pu1–Pu2 pairs at 4.30 Å, all at 4.36 Å, none at 6.54 Å and all at 6.58 Å", "energy_meV_per_magnetic_atom": -5.1}, {"order": "spins opposed in none of the Pu1–Pu2 pairs at 4.30 Å, all at 4.36 Å, all at 6.54 Å and none at 6.58 Å", "energy_meV_per_magnetic_atom": -3.9}, {"order": "parallel spins", "energy_meV_per_magnetic_atom": 0}]}, "structure": {"cell": {"a": 10.908, "b": 6.254, "c": 7.815, "beta": 90.34}, "sites": [["Rb", "2a", 0, 0, 0], ["Rb", "2a", 0.3301, 0, 0.6625], ["Rb", "2a", 0.6649, 0, 0.33], ["Ba", "2a", 0.9991, 0, 0.4965], ["Pu", "2a", 0.3287, 0, 0.1501], ["Pu", "2a", 0.6662, 0, 0.8487], ["O", "2a", 0.1777, 0, 0.2957], ["O", "2a", 0.5209, 0, 0.9971], ["O", "2a", 0.8061, 0, 0.7033], ["O", "4b", 0.0902, 0.2796, 0.7046], ["O", "4b", 0.2525, 0.249, 0.9955], ["O", "4b", 0.4006, 0.22, 0.294]], "relaxed_in": "r²SCAN", "starting_structure": "a calculated one from the Alexandria database"}, "ground_state": {"method": "r²SCAN", "program": "dft", "energy_above_hull_meV_per_atom": 52}, "notes_on_the_results": {"notes": ["By their coarse meshes of k-points, the list's energies can be several meV off.", "The runs in the list of orders had another structure, spin state or filling of the orbitals than the ground state, so their energies don't measure the coupling of its spins.", "The crystal's relaxation began in space group P-3m1 with 15 atoms in the primitive cell, and didn't keep that symmetry.", "Spins are opposed in all of the Pu1–Pu2 pairs at 4.29 Å and in none at 4.38 Å. The pairs that O bridges at over 140° are Pu–O–Pu at 4.29 Å (177°), all opposed; and Pu–O–Pu at 4.38 Å (174°), all parallel.", "This is the lowest state found from 19 collinear starts. The list's distances and energies, per Pu, are from rougher runs with fewer k-points, on one structure close to the final one. With the two compared states relaxed and with the full k-points, this state lies 27 meV per Pu below parallel spins. The order that is lowest in the list ends 6.7 meV per Pu above this one. The list leaves out further states, from −0.9 up.", "The starting structure's symmetry leaves electrons in a partly filled degenerate level, so strains that split it were tried too, and led to this state.", "Parallel spins gain 107 meV per Pu on leaving the crystal's symmetry, under which the electrons share a degenerate level's orbitals equally. That comes from filling some of those orbitals rather than others, together with the distortion, and mostly from the filling if the atoms hardly move. The comparison of the orders allows for it.", "Spin–orbit coupling, which the search of orders leaves out, splits an f shell's levels by itself, so the real crystal may gain nothing by distorting."]}}